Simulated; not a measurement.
{"formula": "Ba2ZnSi2O7", "space_group": "C2/c", "property": "Raman spectrum", "method": {"name": "harmonic modes at Γ, from force constants, Born charges and Raman tensors by perturbation theory in r²SCAN, with Placzek's formula for a powder's areas at 532 nm and 300 K, off resonance", "program": "The DFT code, with our own scripts for the modes, their symmetries and their areas", "known_error": "In our tests on 40 insulators, half of 110 measured Raman lines were met within 1.4%, and nine in ten within 7%; the line of largest area was the one that is measured strongest in 8 of 10 crystals (whose spectra we took from memory), and no efficiency was set against a measured one."}, "notes": ["Strongest means of largest area. Widths aren't calculated, and a narrow line may stand taller.", "Only a few kinds of bond are examined in naming a mode's motion, so it may also stretch others.", "The remaining notes are on the crystal's structure and ground state.", "The gap in r²SCAN is typically 20 to 30% too narrow, by our tests."], "caution": "Some of these results are doubtful; see the notes after them.", "structure": {"cell": {"a": 8.44, "b": 10.74, "c": 8.448, "beta": 111.07}, "sites": [["Ba", "8f", 0.2263, 0.0424, 0.4738], ["Zn", "4e", 0, 0.7416, 0.25], ["Si", "8f", 0.1141, 0.2816, 0.1371], ["O", "4e", 0, 0.3333, 0.25], ["O", "8f", 0.0286, 0.3525, 0.9555], ["O", "8f", 0.1093, 0.1323, 0.1322], ["O", "8f", 0.199, 0.1573, 0.7649]], "relaxed_in": "r²SCAN", "starting_structure": "a measured one from the Crystallography Open Database"}, "values": {"lines_allowed_by_symmetry": 36, "strongest_line_cm-1": 893, "strongest_line_percent_of_area": 19, "strongest_line_efficiency_1e-9_per_cm_per_sr": 26, "total_efficiency_1e-9_per_cm_per_sr": 140, "lines": [{"frequency_cm-1": 71, "symmetry": "Bg", "area_percent_of_strongest": 13, "kinetic_energy_and_motion": "O 45%, Zn 26%, Ba 18%"}, {"frequency_cm-1": 76, "symmetry": "Ag", "area_percent_of_strongest": 10, "kinetic_energy_and_motion": "Ba 93%"}, {"frequency_cm-1": 89, "symmetry": "Bg", "area_percent_of_strongest": 5, "kinetic_energy_and_motion": "Ba 87%"}, {"frequency_cm-1": 96, "symmetry": "Bg", "area_percent_of_strongest": 11, "kinetic_energy_and_motion": "Ba 75%"}, {"frequency_cm-1": 99, "symmetry": "Ag", "area_percent_of_strongest": 14, "kinetic_energy_and_motion": "Ba 80%"}, {"frequency_cm-1": 101, "symmetry": "Ag", "area_percent_of_strongest": 16, "kinetic_energy_and_motion": "Ba 83%"}, {"frequency_cm-1": 112, "symmetry": "Bg", "area_percent_of_strongest": 1, "kinetic_energy_and_motion": "Ba 89%"}, {"frequency_cm-1": 130, "symmetry": "Ag", "area_percent_of_strongest": 4, "kinetic_energy_and_motion": "Zn 47%, O 25%, Ba 22%"}, {"frequency_cm-1": 132, "symmetry": "Bg", "area_percent_of_strongest": 4, "kinetic_energy_and_motion": "Zn 55%, O 21%, Si 18%"}, {"frequency_cm-1": 151, "symmetry": "Ag", "area_percent_of_strongest": 32, "kinetic_energy_and_motion": "O 71%; turns Si₂O₇ groups"}, {"frequency_cm-1": 173, "symmetry": "Bg", "area_percent_of_strongest": 2, "kinetic_energy_and_motion": "O 57%, Ba 20%, Si 16%"}, {"frequency_cm-1": 179, "symmetry": "Ag", "area_percent_of_strongest": 14, "kinetic_energy_and_motion": "O 63%, Si 25%; shifts Si₂O₇ groups"}, {"frequency_cm-1": 185, "symmetry": "Bg", "area_percent_of_strongest": 7, "kinetic_energy_and_motion": "O 68%, Zn 20%"}, {"frequency_cm-1": 192, "symmetry": "Ag", "area_percent_of_strongest": 2, "kinetic_energy_and_motion": "O 87%; bends Si₂O₇ groups"}, {"frequency_cm-1": 206, "symmetry": "Bg", "area_percent_of_strongest": 29, "kinetic_energy_and_motion": "O 73%"}, {"frequency_cm-1": 226, "symmetry": "Ag", "area_percent_of_strongest": 31, "kinetic_energy_and_motion": "O 81%, Si 15%; bends Si₂O₇ groups"}, {"frequency_cm-1": 278, "symmetry": "Bg", "area_percent_of_strongest": 36, "kinetic_energy_and_motion": "O 73%, Zn 21%"}, {"frequency_cm-1": 283, "symmetry": "Bg", "area_percent_of_strongest": 21, "kinetic_energy_and_motion": "O 63%, Si 25%; bends Si₂O₇ groups"}, {"frequency_cm-1": 294, "symmetry": "Bg", "area_percent_of_strongest": 43, "kinetic_energy_and_motion": "O 79%; bends Si₂O₇ groups"}, {"frequency_cm-1": 344, "symmetry": "Ag", "area_percent_of_strongest": 13, "kinetic_energy_and_motion": "O 94%; bends Si₂O₇ groups"}, {"frequency_cm-1": 410, "symmetry": "Ag", "area_percent_of_strongest": "<1", "kinetic_energy_and_motion": "O 89%; bends Si₂O₇ groups"}, {"frequency_cm-1": 446, "symmetry": "Bg", "area_percent_of_strongest": 1, "kinetic_energy_and_motion": "O 94%; bends Si₂O₇ groups"}, {"frequency_cm-1": 459, "symmetry": "Ag", "area_percent_of_strongest": 13, "kinetic_energy_and_motion": "O 64%, Si 31%; bends Si₂O₇ groups"}, {"frequency_cm-1": 471, "symmetry": "Ag", "area_percent_of_strongest": 9, "kinetic_energy_and_motion": "O 99%; bends Si₂O₇ groups"}, {"frequency_cm-1": 477, "symmetry": "Bg", "area_percent_of_strongest": "<1", "kinetic_energy_and_motion": "O 66%, Si 31%; bends Si₂O₇ groups"}, {"frequency_cm-1": 527, "symmetry": "Bg", "area_percent_of_strongest": "<1", "kinetic_energy_and_motion": "O 78%, Si 19%; bends Si₂O₇ groups"}, {"frequency_cm-1": 546, "symmetry": "Bg", "area_percent_of_strongest": "<1", "kinetic_energy_and_motion": "O 79%, Si 15%; bends Si₂O₇ groups"}, {"frequency_cm-1": 559, "symmetry": "Ag", "area_percent_of_strongest": 18, "kinetic_energy_and_motion": "O 69%, Si 31%; bends Si₂O₇ groups"}, {"frequency_cm-1": 646, "symmetry": "Ag", "area_percent_of_strongest": 72, "kinetic_energy_and_motion": "O 52%, Si 47%; stretches Si–O symmetrically"}, {"frequency_cm-1": 814, "symmetry": "Bg", "area_percent_of_strongest": "<1", "kinetic_energy_and_motion": "O 85%, Si 15%; stretches Si–O"}, {"frequency_cm-1": 893, "symmetry": "Ag", "area_percent_of_strongest": 100, "kinetic_energy_and_motion": "O 78%, Si 22%; stretches Si–O symmetrically"}, {"frequency_cm-1": 907, "symmetry": "Ag", "area_percent_of_strongest": "<1", "kinetic_energy_and_motion": "O 58%, Si 42%; stretches Si–O antisymmetrically"}, {"frequency_cm-1": 912, "symmetry": "Bg", "area_percent_of_strongest": "<1", "kinetic_energy_and_motion": "O 55%, Si 45%; stretches Si–O antisymmetrically"}, {"frequency_cm-1": 959, "symmetry": "Bg", "area_percent_of_strongest": 1, "kinetic_energy_and_motion": "O 80%, Si 20%; stretches Si–O antisymmetrically"}, {"frequency_cm-1": 979, "symmetry": "Bg", "area_percent_of_strongest": "<1", "kinetic_energy_and_motion": "O 61%, Si 39%; stretches Si–O antisymmetrically"}, {"frequency_cm-1": 984, "symmetry": "Ag", "area_percent_of_strongest": 11, "kinetic_energy_and_motion": "O 54%, Si 46%; stretches Si–O antisymmetrically"}], "optical_modes_by_where_symmetry_allows_them": {"Raman": "17Ag + 19Bg", "infrared": "16Au + 17Bu"}, "mean_electronic_permittivity": 2.99}, "ground_state": {"method": "r²SCAN", "program": "dft", "energy_above_hull_meV_per_atom": 0, "magnetic_order": "none"}, "notes_on_the_results": {"notes": ["The line at 646 cm⁻¹ is 72% as strong as the strongest, so the calculation's error could make them change places.", "In the vibration at 893 cm⁻¹, with the largest move of an atom taken as 0.1 Å, the first-order changes of length include −0.06 to +0.12 Å for Si–O (1.60 to 1.68 Å long, and changing most at 1.63), −0.07 to −0.06 Å for Zn–O (1.95 to 1.97 Å long) and −0.06 to 0.00 Å for Ba–O (2.69 to 2.95 Å long, and changing most at 2.69).", "For the three strongest lines, the sites with at least 15% of the kinetic energy are: O2 (33%), O4 (27%), Si (22%) and O3 (18%) in the Ag line at 893 cm⁻¹; Si (47%) and O1 (16%) in the Ag line at 646 cm⁻¹; O3 (31%) and O4 (28%) in the Bg line at 294 cm⁻¹. An element's sites are numbered in the structure's order.", "A separate calculation of its harmonic spectrum, by frozen waves, found no imaginary mode at its own wavevectors."]}, "run_times": {"this_property": ["r²SCAN DFPT Γ-point phonons, permittivity and Born charges with their ground state (24 atoms, 30 k-points, further k-points of its own for the field's response): 55 s on 16 vCPUs (Intel Xeon).", "r²SCAN DFPT Raman tensors and χ⁽²⁾ with their ground state (24 atoms, 18 k-points, 48-point k-mesh for the density and further k-points of its own for the field's response): 86 s on 16 vCPUs (AMD EPYC).", "Together these used 38 vCPU-minutes."]}}